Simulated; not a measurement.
{"formula": "LiSrB9O15", "space_group": "R3c", "property": "effective masses", "method": {"name": "r²SCAN without spin–orbit coupling or phonons, as the bare bands' conductivity masses, averaged over each edge's carriers at 300 K", "program": "The DFT code and BoltzTraP2 26.3.1", "known_error": "We have no test on bands as narrow as its holes', whose masses depend strongly on the functional, and whose real carriers often hop as small polarons, while in our tests the electrons' masses of 12 semiconductors were 8% off HSE06's."}, "notes": ["A carrier's mass is the harmonic mean over directions.", "The distance to the next band is the least at one k-point, among the states within 0.1 eV of the edge.", "The remaining notes are on the crystal's structure and ground state.", "The gap in r²SCAN is typically 20 to 30% too narrow, by our tests."], "structure": {"cell": {"a": 10.623, "c": 17.6}, "sites": [["Li", "6a", 0, 0, 0.0001], ["Sr", "6a", 0, 0, 0.231], ["B", "18b", 0.062, 0.2685, 0.3957], ["B", "18b", 0.1072, 0.3357, 0.7892], ["B", "18b", 0.1251, 0.3954, 0.1828], ["O", "18b", 0.0005, 0.1722, 0.4565], ["O", "18b", 0.0113, 0.2587, 0.1767], ["O", "18b", 0.0845, 0.4054, 0.4033], ["O", "18b", 0.0993, 0.2255, 0.3314], ["O", "18b", 0.2114, 0.4435, 0.2448]], "relaxed_in": "r²SCAN", "starting_structure": "a measured one from the Crystallography Open Database"}, "values": {"electron_mass_mₑ": 0.63, "electron_masses_by_direction_mₑ": {"in the ab plane": 0.63, "along c": 0.64}, "electron_density_of_states_mass_mₑ": 0.62, "effective_density_of_conduction_states_at_300_K_per_cm3": 1.2e+19, "conduction_bottom_at": "Γ", "distance_to_the_next_conduction_band_eV": 1.08, "hole_mass_mₑ": 15, "hole_masses_by_direction_mₑ": {"in the ab plane": 19, "along c": 11}, "hole_density_of_states_mass_mₑ": 17, "effective_density_of_valence_states_at_300_K_per_cm3": 1.8e+21, "valence_top_at": "Γ", "distance_to_the_next_valence_band_eV": 0.0}, "ground_state": {"method": "r²SCAN", "program": "dft", "energy_above_hull_meV_per_atom": 1, "magnetic_order": "none"}, "notes_on_the_results": {"notes": ["Two bands meet at the valence top."]}, "run_times": {"this_property": ["r²SCAN single point with band energies, 5 runs (52 atoms, 3×3×3 k-mesh): from 21 s (bands at 16 k-points) to 2.7 min (bands at 320 k-points) on 16 vCPUs (AMD EPYC), summing to 6.8 min.", "BoltzTraP2, band interpolation and Boltzmann transport (52 atoms, 12 bands, 143 irreducible k-points): 6 s on 4 vCPUs (AMD EPYC).", "Together these used 1.8 vCPU-hours."]}}